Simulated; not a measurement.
{"formula": "Pd4AgSb", "space_group": "C2/m", "property": "plasma frequency and Fermi velocity", "method": {"name": "r²SCAN", "program": "The DFT code and BoltzTraP2 26.3.1", "known_error": "In our tests on 28 metals, its plasma frequencies missed the measured ones by 13% in the median and were mostly too high, most of all in the magnets Fe and FeSn, at 1.7 and 2.6 times the measured."}, "notes": ["BoltzTraP2 interpolated the bands from 1690 irreducible k-points. The sums over the Fermi surface are at 300 K, without spin–orbit coupling. The plasma frequency is Drude's, unscreened. All electrons are taken to have one mean free path λ, which isn't calculated. Correlations that make electrons heavier are left out."], "values": {"plasma_frequency_eV": 5.37, "rms_fermi_velocity_1e5_m_per_s": 6.76, "resistivity_times_mean_free_path_1e-16_ohm_m2": 12.2, "lowest_plasma_frequency_eV": 4.43, "highest_plasma_frequency_eV": 5.96, "resistivity_times_mean_free_path_along_best_axis_1e-16_ohm_m2": 10.1, "resistivity_times_mean_free_path_along_worst_axis_1e-16_ohm_m2": 17.6}, "structure": {"cell": {"a": 9.002, "b": 3.91, "c": 5.82, "beta": 108.82}, "sites": [["Pd", "4i", 0.3332, 0, 0.1697], ["Pd", "4i", 0.3368, 0, 0.6657], ["Ag", "2a", 0, 0, 0], ["Sb", "2c", 0, 0, 0.5]], "relaxed_in": "r²SCAN", "starting_structure": "a calculated one from the Alexandria database"}, "ground_state": {"method": "r²SCAN", "program": "dft", "energy_above_hull_meV_per_atom": 59, "magnetic_order": "none"}, "notes_on_the_results": {"notes": ["The plasma frequency is 5.96 eV along a, 5.59 along b and 4.43 normal to the ab plane, with a root mean square of 5.37. On their own k-mesh, these sums have 0.39 states per eV and atom at the Fermi level.", "The resistivity times λ is 10.1 × 10⁻¹⁶ Ω m² along a, 11.2 along b and 17.6 normal to the ab plane, with a harmonic mean of 12.2."]}, "run_times": {"this_property": ["r²SCAN single point with band energies (6 atoms, 480 k-points, bands at 216 k-points): 18 s on 4 vCPUs (AMD EPYC).", "r²SCAN single point with band energies, 5 runs (6 atoms, 480 k-points): from 9 s (bands at 320 k-points) to 26 s (bands at 845 k-points) on 16 vCPUs, summing to 76 s.", "BoltzTraP2, band interpolation and Boltzmann transport, 3 runs (6 atoms, 4 bands): from 7 s (216 irreducible k-points) to 15 s (1,690 irreducible k-points) on 4 vCPUs (AMD EPYC), summing to 29 s.", "Together these used 23 vCPU-minutes."]}}